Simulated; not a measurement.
{"formula": "V4Mo3Mn", "space_group": "P4/mmm", "property": "electric field gradients and quadrupole couplings", "method": {"name": "r²SCAN", "program": "dft", "known_error": "In our tests on 74 crystals, none a known magnet or with a U, 83 quadrupole couplings lay typically 10% from the measured ones, but small ones can be far off, and in four salts with nearly degenerate d orbitals Fe's Mössbauer splittings were mostly 1.6 to 3 times too large."}, "notes": ["The gradients are those of the magnetic state, whose order, uneven filling of the orbitals or slight distortion can give a site a gradient or an asymmetry that the structure's symmetry forbids. An NQR line leaves out the hyperfine field of that order, which would split it.", "The remaining notes are on the crystal's structure and ground state.", "r²SCAN can give a metal moments that are too large, or that the real one lacks, and can choose the wrong order."], "caution": "Some of these results are doubtful; see the notes after them.", "structure": {"cell": {"a": 3.047, "c": 12.154}, "sites": [["V", "2g", 0, 0, 0.1264], ["V", "2g", 0, 0, 0.3769], ["Mo", "1c", 0.5, 0.5, 0], ["Mo", "2h", 0.5, 0.5, 0.2527], ["Mn", "1d", 0.5, 0.5, 0.5]], "relaxed_in": "r²SCAN", "starting_structure": "a calculated one from the Alexandria database"}, "values": {"sites": null}, "ground_state": {"method": "r²SCAN", "program": "dft", "energy_above_hull_meV_per_atom": 27, "magnetic_order": "antiferromagnetic", "kind_of_order_is_decided_in_this_method": false}, "notes_on_the_results": {"notes": ["The gradients are for atoms at rest. Vzz is the tensor's principal value of largest size, in 10²¹ V/m², and η its asymmetry. C_Q is the size of eQVzz/h, for ⁵¹V, which has spin 7/2 and Q = −52 mb (Stone, IAEA, INDC(NDS)-0833, 2021). A site's number counts its element's sites in the structure's order. None is given as a value, since a gradient at V didn't settle.", "The gradient at V1 didn't settle, since its Vzz of about −0.05 changes by 0.04 on a coarser mesh of k-points.", "At V2, Vzz = +0.47 along c and η = 0, so ⁵¹V has C_Q = 0.591 MHz and its highest NQR line at 0.127 MHz.", "By Löwdin's projections, V2's d orbitals hold 3.92 electrons, and dxy + dx²−y² − (dxz + dyz)/2 − dz² is +0.01, with z along the axis of Vzz. These counts move charge from anions to cations, so they compare only between sites with like neighbours, and to about 0.03 electron. A positive imbalance makes Vzz more positive, but uneven p orbitals, which aren't counted, often outweigh it.", "Vzz at other sites: Mo1 −0.36, Mo2 +1.76, Mn −2.66. Vzz at Mo1 is unsure, since it changes much with the k-points.", "At another element's site that isn't called unsure, a coarser mesh of k-points may change the gradient by up to a quarter, or by 0.04 × 10²¹ V/m² where it is small.", "The remaining notes are on the crystal's structure and ground state.", "The magnetic order is undecided, since the lowest states are too close to rank with confidence."]}, "run_times": {"this_property": ["r²SCAN single point with electric field gradients, 2 runs (16 atoms, spin-polarised): 40 s (392 k-points) and 54 s (900 k-points) on 16 vCPUs (AMD EPYC).", "r²SCAN single point (16 atoms, 392 k-points, spin-polarised): 43 s on 16 vCPUs (AMD EPYC).", "Together these used 37 vCPU-minutes."]}}